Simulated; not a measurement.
{"formula": "Zr9W4B", "space_group": "P6_3/mmc", "property": "electric field gradients and quadrupole couplings", "method": {"name": "r²SCAN", "program": "dft", "known_error": "In our tests on 74 crystals, 83 quadrupole couplings of various elements lay typically 10% from the measured ones, and within 25% four times in five, though small ones can be far off."}, "notes": ["The gradients are for atoms at rest. Vzz is the tensor's principal value of largest size. A coupling is the size of eQVzz/h, for the isotope's tabulated quadrupole moment Q (Stone, IAEA, INDC(NDS)-0833, 2021). A site's number counts its element's sites in the structure's order.", "Spin–orbit coupling is left out, which can move the gradients at and beside W. In our tests it moved some heavy elements' by next to nothing, and Bi's in Bi₂Se₃ by over half.", "We haven't compared a gradient at W1 and W2 with measurement, so the known error doesn't cover it."], "caution": "Some of these results are doubtful; see the notes after them.", "values": {"sites": {"Zr1": {"Vzz_1e21_V_per_m2": -9.32, "asymmetry": 0.18, "isotope": "91Zr", "quadrupole_coupling_size_MHz": 39.7, "highest_NQR_line_MHz": 11.8}, "Zr2": {"Vzz_1e21_V_per_m2": -7.84, "asymmetry": 0.9, "isotope": "91Zr", "quadrupole_coupling_size_MHz": 33.4, "highest_NQR_line_MHz": 8.98}, "W1": {"Vzz_1e21_V_per_m2": 5.3, "asymmetry": 0.0}, "W2": {"Vzz_1e21_V_per_m2": 6.8, "asymmetry": 0.23}, "B": {"Vzz_1e21_V_per_m2": -0.8, "asymmetry": 0.0, "Vzz_axis": "along c", "isotope": "11B", "quadrupole_coupling_size_MHz": 0.781, "highest_NQR_line_MHz": 0.39}}}, "structure": {"cell": {"a": 8.649, "c": 8.613}, "sites": [["Zr", "6h", 0.5397, 0.0794, 0.25], ["Zr", "12k", 0.2024, 0.4048, 0.0565], ["W", "2a", 0, 0, 0], ["W", "6h", 0.8908, 0.7816, 0.25], ["B", "2c", "1/3", "2/3", 0.25]], "relaxed_in": "r²SCAN", "starting_structure": "a calculated one from the Materials Project"}, "ground_state": {"method": "r²SCAN", "program": "dft", "energy_above_hull_meV_per_atom": 58, "magnetic_order": "none"}, "notes_on_the_results": {"notes": ["By Löwdin's projections, B's p orbital along the axis of Vzz holds 1.03 electrons, and the two across it 0.92 each on average. These counts move charge from anions to cations, so they compare only between sites with like neighbours, and to about 0.03 electron. In our tests an imbalance of under 0.2 electron followed the gradient poorly.", "At Zr1, Zr2, W1 and W2, a coarser mesh of k-points may change the gradient by up to a quarter, or by 0.04 × 10²¹ V/m² where it is small.", "Where the asymmetry is near 1, Vzz's sign and axis say little."]}, "run_times": {"this_property": ["r²SCAN single point with electric field gradients, 2 runs (28 atoms): 16 s (5×5×5 k-mesh) and 26 s (6×6×6 k-mesh) on 16 vCPUs (AMD EPYC).", "r²SCAN single point (28 atoms, 6×6×6 k-mesh): 39 s on 16 vCPUs (AMD EPYC).", "Together these used 22 vCPU-minutes."]}}